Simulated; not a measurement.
{"conductor": "Ir (fcc)", "grain_boundary": "asymmetric 52.2° boundary (3 -4 0)/(2 -11 10) (Σ75)", "guest": "C", "series": ["One C atom in each repeat of the asymmetric 52.2° boundary (3 -4 0)/(2 -11 10) (Σ75) of Ir (fcc)"], "method_of_the_energies": "Plane-wave PAW DFT in our DFT code, at 0 K, without vibrations or spin–orbit coupling. The periodic cell has 241 atoms, and two boundaries about 16 Å apart, which an inversion makes alike. r²SCAN relaxed its atoms (to 0.015 eV/Å, on a coarser mesh, and without the program's test for saddles) and its third vector. The energies are single points on a mesh of 18 k-points in the whole zone, in a single layer along the normal, with a Gaussian smearing of 0.15 eV extrapolated to none, and with the search for lower electronic states on. Those in PBEsol and RPBE are on r²SCAN's structures, scaled evenly to each method's own bulk volume. The plane waves fade out smoothly around 570 eV in r²SCAN, 510 eV in PBEsol and 510 eV in RPBE. The segregation energy is the cost of moving the guest to the boundary from the perfect crystal, so a negative one favours the boundary. In the perfect crystal the guest has the lowest of 3 forms that r²SCAN relaxed, in holes that a learned potential proposed or in an atom's place. That cell is fixed, and has 144 sites and 70 k-points. Any of the host's atoms that are gained or lost count at the bulk's energy. The clean boundary has the same cutoffs and k-points.", "method_of_the_resistance": "Landauer transmission at zero bias between two semi-infinite perfect crystals, from plane-wave PAW DFT in our DFT code, in r²SCAN, PBEsol, LAK (the meta-GGA of Lebeda, Aschebrock and Kümmel) and PBEsol+SOC (with spin–orbit coupling), all on one structure. The junction's potential comes from a slab of 355 atoms, with about 15 Å or more of each crystal, k-points that span 38 Å or more, a Gaussian smearing of 0.1 eV and no search for lower electronic states. Each crystal's potential comes from a bulk run of its own. The plane waves fade out smoothly around 570 eV in r²SCAN, 510 eV in PBEsol, 570 eV in LAK and 510 eV in PBEsol+SOC. The conductance per area, G, is averaged over the electrons' energies at 300 K, with the atoms at rest, and is summed over 42 inequivalent k-points in r²SCAN, on a fixed mesh of 10×8. With G₁ and G₂ the perfect crystals' ballistic conductances, the specific resistance is 1/G − (1/G₁ + 1/G₂)/2, a formula that takes the arriving electrons' directions to be randomised. 1 fΩ m² is 10⁻¹⁵ Ω m². The junction is one boundary of the periodic cell, cut midway to the next on each side, and not relaxed again. The program's second, refined self-consistent run was left out.", "structure_found_by": "The clean boundary is the lowest that r²SCAN relaxed after a search on learned potentials. The learned potential PET-MAD relaxed one C atom in each of 183 of the boundary's holes, which gave 160 unlike sites that lie within 4 Å of its plane and beside a disturbed atom. This series takes that potential's three lowest, and others spread evenly over its ranks. This one was number 2 from the lowest, and r²SCAN relaxed it, with no annealing. The guests repeat with the cell.", "tests": "For three lone O and C atoms at such boundaries in Ru and Cu, finer meshes at the boundary changed the segregation energy by at most 0.025 eV (2.5%). A finer sum over k-points, with 15 Å of each crystal in place of 11, changed the added resistance by at most 3% of itself. Thicker grains weren't tested with a guest. Without one, grains about 1.7 times as thick changed the resistance by 7% in MoSi2, by 4% in Cu and by under 2% in seven other conductors. On 15 ordered grain boundaries in 11 conductors, 25 Å of each crystal in the slab changed the resistance by at most 0.5%. As a second code, SIESTA with TBtrans repeated 21 of our smaller general boundaries and faults in PBEsol, on the same structures and by the same formula. Of those, 9 had guests, and all were drawn at random. Our DFT code's whole resistance differed from SIESTA's by a median 0.9%, and by at most 19%.", "lab_check": "We found no usable measurement of what a known amount of an impurity adds to a boundary's resistance. On elemental metals' clean boundaries this method missed its lab check, as in earlier studies, since real polycrystals resisted up to several times as much. These energies haven't been compared with measurements.", "geometry": {"chosen": "At random, from the boundaries with unlike planes on the two sides that fit a small periodic cell, are turned by over 15° and lie over 10° from a symmetric one, leaving out those near Σ3 to Σ11. It stands for a general boundary, but isn't a draw from a real film's.", "lower grain": {"plane": "(3 -4 0)", "along_x": "[4 3 1]"}, "upper grain": {"plane": "(2 -11 10)", "along_x": "[5 0 -1]"}, "disorientation_deg": 52.2, "that_smallest_equivalent_rotation's_axis_from_the_boundary's_normal_deg": 90, "sigma": 75, "largest_strain_of_either_grain_in_the_plane_percent": 0.0, "r²SCAN_lattice_constants_A": [3.845, 3.845, 3.845]}, "guests_per_nm2": 0.9, "segregation_energy_eV": {"r²SCAN": -1.84, "PBEsol": -1.68, "RPBE": -1.59}, "resistance": {"r²SCAN": {"specific_resistance_fOhm_m2": 0.605, "conductance_per_fOhm_m2": 0.9101, "perfect_crystal's_ballistic_conductance_per_fOhm_m2": {"lower grain": 2.04, "upper grain": 2.01}, "percent_of_channels_reflected": {"lower grain": 55.4, "upper grain": 54.7}, "percent_that_must_reflect_for_want_of_a_channel_at_the_same_wavevector_of_this_cell": {"lower grain": 4.0, "upper grain": 3.0}, "change_in_the_resistance_on_every_other_k_point_percent": -0.1}, "PBEsol": {"specific_resistance_fOhm_m2": 0.591, "conductance_per_fOhm_m2": 0.9254, "perfect_crystal's_ballistic_conductance_per_fOhm_m2": {"lower grain": 2.06, "upper grain": 2.03}, "percent_of_channels_reflected": {"lower grain": 55.1, "upper grain": 54.4}, "percent_that_must_reflect_for_want_of_a_channel_at_the_same_wavevector_of_this_cell": {"lower grain": 4.0, "upper grain": 3.0}, "change_in_the_resistance_on_every_other_k_point_percent": 0.1}, "LAK": {"specific_resistance_fOhm_m2": 0.634, "conductance_per_fOhm_m2": 0.8801, "perfect_crystal's_ballistic_conductance_per_fOhm_m2": {"lower grain": 2.01, "upper grain": 1.97}, "percent_of_channels_reflected": {"lower grain": 56.1, "upper grain": 55.4}, "percent_that_must_reflect_for_want_of_a_channel_at_the_same_wavevector_of_this_cell": {"lower grain": 4.0, "upper grain": 3.0}, "change_in_the_resistance_on_every_other_k_point_percent": -0.2}, "PBEsol+SOC": {"specific_resistance_fOhm_m2": 0.629, "conductance_per_fOhm_m2": 0.8726, "perfect_crystal's_ballistic_conductance_per_fOhm_m2": {"lower grain": 1.95, "upper grain": 1.92}, "percent_of_channels_reflected": {"lower grain": 55.2, "upper grain": 54.6}, "percent_that_must_reflect_for_want_of_a_channel_at_the_same_wavevector_of_this_cell": {"lower grain": 4.0, "upper grain": 3.0}, "change_in_the_resistance_on_every_other_k_point_percent": -0.2}}, "its_range_across_methods_as_percent_of_their_mean": 6.9, "resistivity_that_one_such_boundary_across_a_line_every_10_nm_would_add_uOhm_cm": {"r²SCAN": 6.05, "PBEsol": 5.91, "LAK": 6.34, "PBEsol+SOC": 6.29}, "the_clean_boundary": {"r²SCAN_energy_J_m2": 1.83, "specific_resistance_fOhm_m2": {"r²SCAN": 0.587, "PBEsol": 0.573, "LAK": 0.616, "PBEsol+SOC": 0.612}}, "added_resistance": {"fOhm_m2": {"r²SCAN": 0.018, "PBEsol": 0.019, "LAK": 0.018, "PBEsol+SOC": 0.017}, "as_percent_of_the_clean": {"r²SCAN": 3.1, "PBEsol": 3.3, "LAK": 2.9, "PBEsol+SOC": 2.8}, "agreement": "Every method has the resistance rise.", "fOhm_m2_on_every_other_k_point": {"r²SCAN": 0.017, "PBEsol": 0.019, "LAK": 0.016, "PBEsol+SOC": 0.017}}, "the_boundary": {"about": "In r²SCAN, against the perfect crystal with as many atoms. An atom is disturbed if its dozen or so nearest neighbours lie, as a root mean square, over 0.27 Å from their places on either side. Those counts, the distances and the holes are of the host's atoms alone. A guest's neighbours reach to 1.25 times its shortest bond to another element, allowing for the atoms' sizes.", "guests": [{"height_over_the_boundary's_plane_A": -0.3, "neighbours_A": [["Ir", 1.93], ["Ir", 1.95], ["Ir", 2.0], ["Ir", 2.02]], "Voronoi_volume_A3": 11.2, "Bader_charge_e": -0.48}], "the_guest_in_the_bulk": {"sort": "an added atom", "neighbours_A": [["Ir", 2.03], ["Ir", 2.03], ["Ir", 2.03], ["Ir", 2.03], ["Ir", 2.03], ["Ir", 2.03]], "Voronoi_volume_A3": 8.4, "Bader_charge_e": -0.67}, "farthest_that_a_host_atom_moved_A": 0.63, "with_the_guests": {"repeat's_area_A2": 110.9, "excess_volume_A3_per_A2": 0.4, "disturbed_atoms_per_nm2": 36.1, "thickness_of_their_layer_A": 7.7, "change_in_pairs_within_3.28_A_per_nm2": {"Ir–Ir": -27.1}, "shortest_distances_A": {"Ir–Ir": {"here": 2.48, "in_the_bulk": 2.72}}, "roomiest_hole's_distance_to_its_atoms_A": {"here": 2.18, "in_the_bulk": 1.92}}, "clean": {"repeat's_area_A2": 110.9, "excess_volume_A3_per_A2": 0.33, "disturbed_atoms_per_nm2": 36.1, "thickness_of_their_layer_A": 7.7, "change_in_pairs_within_3.28_A_per_nm2": {"Ir–Ir": -25.3}, "shortest_distances_A": {"Ir–Ir": {"here": 2.49, "in_the_bulk": 2.72}}, "roomiest_hole's_distance_to_its_atoms_A": {"here": 2.28, "in_the_bulk": 1.92}}}, "structure": {"repeat_in_the_plane_A": [[9.8028, 0.0, 0.0], [2.2622, 11.3109, 0.0]], "lower_crystal": {"fills_the_heights_below_A": 0.0, "vectors_A": [[0.7541, 3.7703, 0.0], [-9.0487, 3.7703, 0.0], [-2.6392, 0.5278, 0.3845]], "atoms_A": [["Ir", 3.582, 11.047, -0.192]]}, "atoms_between_A": [["Ir", 8.483, 0.266, 0.188], ["Ir", 9.992, 7.813, 0.189], ["Ir", 9.234, 4.029, 0.192], ["Ir", 7.346, 8.322, 0.552], ["Ir", 5.841, 0.795, 0.586], ["Ir", 6.601, 4.569, 0.596], ["Ir", 4.712, 8.855, 0.928], ["Ir", 3.204, 1.321, 0.961], ["Ir", 3.953, 5.101, 0.966], ["Ir", 2.072, 9.4, 1.326], ["Ir", 1.309, 5.61, 1.328], ["Ir", 0.559, 1.851, 1.365], ["Ir", 9.232, 9.925, 1.717], ["Ir", 8.492, 6.146, 1.718], ["Ir", 7.727, 2.359, 1.774], ["Ir", 6.591, 10.449, 2.092], ["Ir", 5.856, 6.671, 2.104], ["Ir", 5.091, 2.912, 2.125], ["Ir", 3.185, 7.211, 2.48], ["Ir", 2.44, 3.431, 2.503], ["Ir", 3.954, 10.973, 2.506], ["Ir", 10.375, 7.777, 2.864], ["Ir", 8.856, 0.185, 2.884], ["Ir", 9.606, 3.933, 2.889], ["Ir", 7.745, 8.239, 3.252], ["Ir", 7.0, 4.456, 3.264], ["Ir", 6.208, 0.707, 3.307], ["Ir", 5.057, 8.768, 3.586], ["Ir", 4.347, 5.035, 3.647], ["Ir", 3.561, 1.25, 3.669], ["Ir", 1.686, 5.564, 3.986], ["Ir", 0.934, 1.728, 4.029], ["Ir", 2.46, 9.376, 4.034], ["Ir", 8.9, 6.069, 4.386], ["Ir", 9.599, 9.876, 4.426], ["Ir", 8.051, 2.155, 4.575], ["Ir", 6.943, 10.266, 4.718], ["Ir", 6.27, 6.56, 4.761], ["Ir", 5.44, 2.847, 4.828], ["Ir", 2.868, 3.447, 5.13], ["Ir", 3.595, 7.144, 5.143], ["Ir", 4.404, 11.008, 5.336], ["Ir", 10.831, 7.701, 5.47], ["Ir", 9.985, 3.814, 5.555], ["Ir", 7.409, 4.428, 5.924], ["Ir", 6.172, 0.622, 5.955], ["Ir", 8.212, 8.255, 6.062], ["Ir", 5.518, 8.559, 6.153], ["Ir", 4.78, 4.95, 6.297], ["Ir", 9.726, 1.222, 6.434], ["Ir", 2.444, 9.779, 6.615], ["C", 1.826, 4.224, 6.648], ["Ir", 9.422, 5.959, 6.956], ["Ir", 3.724, 1.861, 6.963], ["Ir", 2.34, 6.022, 7.142], ["Ir", 6.361, 10.65, 7.222], ["Ir", 6.742, 6.501, 7.362], ["Ir", 7.487, 2.401, 7.505], ["Ir", 10.125, 11.01, 7.629], ["Ir", 10.345, 8.336, 7.889], ["Ir", 1.414, 2.921, 8.036], ["Ir", 1.755, 0.249, 8.064], ["Ir", 4.35, 8.937, 8.359], ["Ir", 5.149, 3.52, 8.512], ["Ir", 4.58, 6.247, 8.551], ["Ir", 5.618, 0.889, 8.624], ["Ir", 8.154, 9.462, 8.744], ["Ir", 8.962, 4.14, 9.007], ["Ir", 9.304, 1.4, 9.129], ["Ir", 8.556, 6.844, 9.142], ["Ir", 2.138, 10.001, 9.323], ["Ir", 2.463, 7.341, 9.489], ["Ir", 2.815, 4.652, 9.552], ["Ir", 3.281, 1.966, 9.637], ["Ir", 5.935, 10.569, 9.835], ["Ir", 6.247, 7.871, 9.907], ["Ir", 6.636, 5.229, 9.991], ["Ir", 7.064, 2.566, 10.144], ["Ir", 9.683, 11.118, 10.323], ["Ir", 10.05, 8.453, 10.542], ["Ir", 10.415, 5.758, 10.633], ["Ir", 0.975, 3.07, 10.682], ["Ir", 1.378, 0.38, 10.811], ["Ir", 4.026, 8.994, 11.004], ["Ir", 4.374, 6.306, 11.155], ["Ir", 4.766, 3.623, 11.19], ["Ir", 5.149, 0.934, 11.333], ["Ir", 7.771, 9.552, 11.483], ["Ir", 8.16, 6.868, 11.692], ["Ir", 8.528, 4.18, 11.709], ["Ir", 8.899, 1.473, 11.85], ["Ir", 11.56, 10.113, 12.027], ["Ir", 2.134, 7.424, 12.17], ["Ir", 2.506, 4.72, 12.253], ["Ir", 2.874, 2.039, 12.351], ["Ir", 5.519, 10.662, 12.516], ["Ir", 5.894, 7.972, 12.659], ["Ir", 6.273, 5.28, 12.762], ["Ir", 6.647, 2.597, 12.866], ["Ir", 9.293, 11.213, 13.014], ["Ir", 9.662, 8.531, 13.193], ["Ir", 10.046, 5.834, 13.305], ["Ir", 0.617, 3.142, 13.388], ["Ir", 1.006, 0.464, 13.53], ["Ir", 3.64, 9.089, 13.69], ["Ir", 4.008, 6.39, 13.815], ["Ir", 4.396, 3.691, 13.904], ["Ir", 4.776, 1.01, 14.036], ["Ir", 7.407, 9.634, 14.178], ["Ir", 7.779, 6.947, 14.341], ["Ir", 8.165, 4.25, 14.403], ["Ir", 8.536, 1.561, 14.549], ["Ir", 11.179, 10.189, 14.701], ["Ir", 1.759, 7.499, 14.836], ["Ir", 2.134, 4.803, 14.929], ["Ir", 2.508, 2.114, 15.059], ["Ir", 5.147, 10.74, 15.207], ["Ir", 5.524, 8.05, 15.339], ["Ir", 5.901, 5.355, 15.455], ["Ir", 6.281, 2.666, 15.568], ["Ir", 8.917, 11.289, 15.717]], "upper_crystal": {"fills_the_heights_above_A": 15.781, "vectors_A": [[9.8028, 0.0, 0.0], [2.2622, 11.3109, 0.0], [0.377, -2.6895, 0.1282]], "atoms_A": [["Ir", 6.655, -0.022, 15.717]]}}, "run_times": ["relaxations of the guest in the boundary's holes, on the learned potential PET-MAD (241 atoms): 756 s on 32 vCPUs (Intel Xeon).", "r²SCAN relaxation of the boundary with its guest, in our DFT code (241 atoms): 710 s on 32 vCPUs (AMD EPYC).", "r²SCAN relaxation of the clean boundary, in our DFT code (239 atoms): 13 s on one H200.", "relaxations of the guest in the perfect crystal's holes, on the learned potential PET-MAD (145 atoms): 71 s on 32 vCPUs (AMD EPYC).", "r²SCAN relaxation of the guest in the perfect crystal, in our DFT code, 3 runs (144 to 145 atoms): 13 to 32 s each on one H200.", "r²SCAN single point of the perfect supercell, in our DFT code, 2 runs (144 atoms): 12 to 70 s each on one H200.", "r²SCAN single point of the guest in the perfect crystal, in our DFT code (145 atoms): 108 s on one H200.", "PBEsol relaxation of the bulk, in our DFT code (1 atoms): 6 s on 16 vCPUs (AMD EPYC).", "PBEsol single point of the guest in the perfect crystal, in our DFT code (145 atoms): 63 s on one H200.", "PBEsol single point of the perfect supercell, in our DFT code (144 atoms): 47 s on one H200.", "RPBE relaxation of the bulk, in our DFT code (1 atoms): 9 s on 16 vCPUs (AMD EPYC).", "RPBE single point of the guest in the perfect crystal, in our DFT code (145 atoms): 61 s on one H200.", "RPBE single point of the perfect supercell, in our DFT code (144 atoms): 40 s on one H200.", "r²SCAN single point of the bicrystal with its guests, in our DFT code (241 atoms): 94 s on one H100.", "r²SCAN single points of the grains' perfect crystals, in our DFT code (1 atoms): 13 s on one H200.", "PBEsol single point of the bicrystal with its guests, in our DFT code (241 atoms): 64 s on one H100.", "PBEsol single points of the grains' perfect crystals, in our DFT code (1 atoms): 9 s on one H200.", "RPBE single point of the bicrystal with its guests, in our DFT code (241 atoms): 57 s on one H100.", "RPBE single points of the grains' perfect crystals, in our DFT code (1 atoms): 13 s on one H200.", "r²SCAN single point of the bicrystal, in our DFT code (239 atoms): 85 s on one H200.", "PBEsol single point of the bicrystal, in our DFT code (239 atoms): 45 s on one H200.", "RPBE single point of the bicrystal, in our DFT code (239 atoms): 49 s on one H200.", "r²SCAN transmission in our DFT code (355 atoms): 418 s on one H100.", "PBEsol transmission in our DFT code (355 atoms): 349 s on one H100.", "LAK transmission in our DFT code (355 atoms): 392 s on one H100.", "transmission in our DFT code, with no result as it ran out of memory: 245 s on one H100.", "PBEsol+SOC transmission in our DFT code, in which at least one calculation stopped for want of memory, 2 runs: 6 to 1,716 s each on 32 vCPUs (Intel Xeon).", "PBEsol+SOC transmission in our DFT code, 2 runs (354 to 355 atoms): 4,323 to 4,566 s each on one H100.", "r²SCAN transmission in our DFT code (354 atoms): 348 s on one H200.", "PBEsol transmission in our DFT code (354 atoms): 281 s on one H200.", "LAK transmission in our DFT code (354 atoms): 348 s on one H200.", "transmission in our DFT code, with no result as it ran out of memory: 138 s on one H200.", "r²SCAN relaxation of the boundary with its guests taken out again, in our DFT code (239 atoms): 535 s on 32 vCPUs (AMD EPYC)."]}